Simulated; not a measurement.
{"material": "amorphous SiO₂/largely crystalline HfO₂ with an oxide layer of 50% Rb and 50% Tb", "family": "dipole layers between amorphous silica and largely crystalline hafnia", "design": {"dopant": "Rb", "codopant": "Tb", "share": 50}, "added_cations_1e14_per_cm2": {"Rb": 3.63, "Tb": 3.63}, "method": "Learned potentials made this structure. NEP89 quenched the two films, and PET-MAD relaxed them, and then, with every mass set to 25 u, melted the middle of the stack at 5000 K, held it at 3200 K for 4.5 ps, cooled it to 1400 K in 9 ps and then to 100 K, and relaxed it. r²SCAN in our DFT code at 500 eV (PAW, Γ point, dipole correction) then relaxed it for up to 12 steps, towards 0.12 eV/Å. Atoms tagged 0 stayed where the potentials put them, and those tagged 2 moved as one body. The undoped stacks' and crystalline oxides' values were calculated beforehand in our DFT code, with the same PAW files. A threshold shift is the vacuum step of a blank, which is the same stack with a layer of HfO₂, less this stack's. The learned potential is poor for open 4f shells, so it melted Y in place of Tb, and only the DFT relaxation tells the two apart. There Tb is trivalent, with its 4f electrons held in the core, so their levels are left out of the gap.", "check_against_measurements": "This method missed its check: for six elements, differences between mean shifts were 0.32 V off, where 0.25 was allowed and predicting no change gives 0.44. That supports a large change's direction, and not its size. The other quantities are unchecked. No measured shift was compared for Rb. No measured shift was compared for Tb.", "limits": "There is no silicon channel, gate metal or fixed charge, and the layer was put at the interface by hand. The potentials have no explicit long-range electrostatics. PET-MAD's energies favour large dipoles more than r²SCAN's do, so it probably exaggerates differences between layers. The slab's free faces can set its gap. The melt's height is fixed by an assumed volume for each oxide, which the added thickness mostly repeats.", "note": "This is one small glass. Its step scatters from glass to glass by 0.6 to 1.2 V, depending on the layer, so only the mean of many is a prediction. A state's shares are as our DFT code divides it among the atoms, and another division would give other shares.", "caution": "Some of these results are doubtful; see the notes after them.", "zero_of_the_shifts": "The blank only adds HfO₂ to HfO₂, which should shift nothing, yet its vacuum step lies 0.26 ± 0.05 V from that of the stack with no layer, for an unknown cause. So the zero of these shifts is unsure by about that much, and those from the blank were mostly more negative than the measured ones.", "threshold_shift_of_all_cells_V": {"mean": -1.155, "standard_error": 0.095, "cells": 125, "mean_from_the_stack_with_no_layer": -0.887}, "r2SCAN": {"vacuum_step_hafnia_less_silica_eV": -1.088, "slab_gap_eV": 3.934, "highest_filled_state_shares": {"Si": 0.01, "O": 0.94, "Hf": 0.01, "Rb": 0.01, "Tb": 0.04}, "lowest_empty_state_shares": {"Si": 0.0, "O": 0.46, "Hf": 0.53, "Rb": 0.0, "Tb": 0.0}, "threshold_shift_V": -0.452, "largest_force_left_eV_per_angstrom": 0.135, "dopants": {"Rb": {"effective_coordination_number": 4.89, "oxygen_bond_angstrom": 2.951, "share_of_its_oxygens_on_Si": 0.39, "share_of_its_oxygens_on_Hf": 0.61}, "Tb": {"effective_coordination_number": 5.49, "oxygen_bond_angstrom": 2.324, "share_of_its_oxygens_on_Si": 0.3, "share_of_its_oxygens_on_Hf": 0.7}}, "Si_O_Si_bridges": 46, "oxygens_on_one_Si": 5, "O_O_bonds": 0}, "structure_from_the_learned_potentials": {"cell_angstrom": [10.5, 10.5, 30.0], "elements": "Si O Si O O O O Si Si Si O Si Si O O O O O Si O O O Si Si O O Si O O Si Si O Si O O O O O Si O O Si O O O O O Si Si O O O O Si Si O O O O O O Si Si O O O O Si O Si O O O Hf Hf O Hf Hf O Hf Hf O O O O O O O O O Hf Hf Hf O O O O O O O Hf Hf Hf Hf O O O O Hf O O O Hf O O Hf O O O O O Hf O O O O O Hf O O O O Hf O Hf Hf Hf Hf O O O O O Hf O Rb O O Tb Tb O Rb Rb Rb O O O Tb Tb O", "tags": "1111100100001101100111010101011000010011100001010010110000011100101110112221112112112111112221111212111212121111121222121121221211121111121112211111111111111111", "positions_angstrom": [[6.164, 6.367, 9.851], [9.935, 9.594, 12.903], [1.202, 4.133, 10.678], [3.162, 2.118, 12.255], [7.147, 0.146, 10.015], [4.228, 0.771, 6.238], [3.615, 0.023, 8.593], [0.537, 6.756, 10.232], [8.544, 1.323, 6.354], [1.654, 8.799, 6.858], [7.317, 7.693, 6.335], [6.32, 3.353, 6.39], [6.272, 5.03, 12.517], [7.241, 2.84, 10.437], [10.498, 6.438, 8.779], [6.856, 5.929, 11.314], [10.441, 8.006, 10.984], [3.289, 8.769, 6.689], [4.272, 9.977, 7.208], [6.291, 8.093, 9.911], [1.184, 0.883, 13.124], [5.956, 5.947, 13.783], [1.027, 1.058, 6.07], [5.97, 3.202, 9.394], [3.034, 5.487, 8.255], [4.669, 2.485, 10.101], [7.544, 6.204, 6.978], [2.12, 7.051, 10.202], [8.376, 9.32, 8.218], [4.543, 2.709, 11.698], [7.226, 2.406, 12.02], [3.107, 3.1, 7.364], [0.102, 6.146, 7.2], [7.594, 2.522, 5.806], [7.888, 10.376, 5.938], [8.159, 1.387, 12.817], [9.104, 5.886, 6.671], [1.35, 9.315, 8.4], [1.726, 1.564, 11.763], [9.708, 10.456, 10.251], [0.251, 5.386, 11.088], [2.081, 4.222, 7.9], [1.308, 1.248, 7.675], [0.946, 4.78, 6.892], [2.177, 1.953, 5.291], [0.795, 2.879, 11.582], [8.712, 1.345, 7.998], [6.654, 9.295, 10.861], [7.343, 9.203, 6.938], [6.665, 4.953, 6.398], [5.729, 1.87, 12.407], [1.139, 9.95, 5.811], [5.825, 9.589, 12.196], [3.231, 5.906, 9.828], [8.544, 0.18, 9.122], [5.803, 9.532, 7.33], [6.145, 2.661, 7.869], [0.892, 7.412, 6.55], [7.179, 6.339, 8.557], [7.387, 3.838, 12.898], [1.164, 3.679, 9.134], [0.163, 0.01, 14.044], [2.012, 0.276, 8.786], [4.918, 3.121, 5.553], [2.744, 4.664, 10.814], [10.025, 1.533, 5.709], [1.824, 0.72, 10.368], [9.582, 9.273, 11.368], [5.653, 4.749, 9.406], [3.613, 2.255, 6.064], [4.545, 6.64, 10.274], [8.071, 8.813, 11.614], [2.161, 9.716, 22.86], [9.167, 8.045, 23.99], [0.428, 5.608, 22.382], [0.34, 6.453, 20.435], [9.173, 2.678, 21.751], [0.236, 6.202, 18.382], [9.176, 4.618, 22.887], [6.612, 9.224, 16.832], [5.727, 8.003, 20.276], [7.418, 6.8, 24.118], [9.473, 3.385, 15.758], [7.445, 1.187, 21.568], [5.665, 1.652, 23.564], [9.289, 1.682, 19.777], [0.316, 9.124, 20.314], [5.731, 4.586, 18.599], [5.78, 1.94, 19.78], [7.401, 9.241, 20.434], [3.908, 0.317, 23.397], [7.409, 0.316, 23.409], [5.664, 8.053, 23.984], [4.115, 9.135, 20.486], [3.909, 3.756, 21.22], [8.928, 7.309, 18.676], [5.486, 7.962, 15.719], [3.92, 9.239, 24.7], [0.419, 3.7, 21.328], [9.168, 1.648, 23.58], [0.693, 0.521, 19.577], [5.635, 5.943, 15.756], [3.956, 0.719, 19.432], [3.928, 5.611, 22.38], [3.954, 6.461, 20.439], [2.167, 1.652, 23.562], [7.349, 6.47, 20.534], [2.156, 7.146, 22.183], [7.428, 5.814, 18.527], [3.958, 1.197, 21.539], [0.179, 0.648, 17.654], [2.19, 7.007, 18.653], [2.162, 2.716, 21.769], [5.678, 4.625, 22.877], [7.404, 5.882, 16.563], [0.407, 0.314, 23.407], [5.658, 7.145, 22.178], [3.917, 6.798, 24.121], [3.897, 5.496, 16.578], [0.413, 9.234, 24.709], [6.097, 7.529, 18.387], [7.449, 0.693, 19.387], [7.407, 9.238, 24.709], [5.642, 10.297, 18.404], [2.177, 4.622, 22.879], [0.418, 6.794, 24.127], [7.446, 3.719, 21.311], [7.433, 5.609, 22.38], [2.154, 1.909, 19.827], [7.598, 2.058, 17.693], [0.21, 7.668, 16.934], [5.666, 9.718, 22.848], [5.752, 2.851, 17.648], [2.362, 9.925, 19.042], [9.864, 9.443, 16.6], [9.082, 8.093, 20.431], [5.689, 2.73, 21.752], [2.164, 8.048, 23.989], [9.143, 4.773, 18.603], [1.253, 4.497, 17.954], [0.452, 1.16, 21.616], [9.17, 7.142, 22.182], [9.161, 9.712, 22.863], [2.336, 8.097, 20.271], [4.878, 4.234, 12.18], [3.798, 7.935, 12.684], [6.553, 0.276, 15.51], [8.297, 9.887, 17.967], [9.904, 2.942, 17.744], [3.378, 5.112, 18.61], [3.952, 2.043, 17.835], [9.382, 6.096, 14.64], [2.582, 3.081, 15.428], [2.928, 8.575, 16.553], [5.976, 3.55, 15.804], [9.429, 0.568, 14.944], [0.918, 9.591, 15.102], [7.478, 9.874, 13.756], [7.8, 2.357, 15.115], [8.263, 8.7, 15.576]]}, "structure_after_r2SCAN": {"cell_angstrom": [10.5, 10.5, 30.0], "elements": "Si O Si O O O O Si Si Si O Si Si O O O O O Si O O O Si Si O O Si O O Si Si O Si O O O O O Si O O Si O O O O O Si Si O O O O Si Si O O O O O O Si Si O O O O Si O Si O O O Hf Hf O Hf Hf O Hf Hf O O O O O O O O O Hf Hf Hf O O O O O O O Hf Hf Hf Hf O O O O Hf O O O Hf O O Hf O O O O O Hf O O O O O Hf O O O O Hf O Hf Hf Hf Hf O O O O O Hf O Rb O O Tb Tb O Rb Rb Rb O O O Tb Tb O", "tags": "1111100100001101100111010101011000010011100001010010110000011100101110112221112112112111112221111212111212121111121222121121221211121111121112211111111111111111", "positions_angstrom": [[6.198, 6.382, 9.858], [9.967, 9.679, 12.936], [1.24, 4.203, 10.698], [3.25, 2.259, 12.243], [7.169, 0.144, 10.025], [4.228, 0.771, 6.238], [3.615, 0.023, 8.593], [0.564, 6.816, 10.215], [8.544, 1.323, 6.354], [1.654, 8.799, 6.858], [7.317, 7.693, 6.335], [6.32, 3.353, 6.39], [6.486, 5.07, 12.494], [7.301, 2.814, 10.41], [10.498, 6.438, 8.779], [6.99, 5.928, 11.238], [10.538, 8.092, 10.991], [3.289, 8.769, 6.689], [4.272, 9.977, 7.208], [6.333, 8.111, 9.936], [1.427, 0.73, 12.876], [6.326, 6.062, 13.722], [1.027, 1.058, 6.07], [6.025, 3.208, 9.397], [3.034, 5.487, 8.255], [4.728, 2.52, 10.129], [7.544, 6.204, 6.978], [2.148, 7.092, 10.132], [8.376, 9.32, 8.218], [4.663, 2.798, 11.719], [7.338, 2.394, 12.008], [3.107, 3.1, 7.364], [0.102, 6.146, 7.2], [7.594, 2.522, 5.806], [7.888, 10.376, 5.938], [8.288, 1.377, 12.783], [9.104, 5.886, 6.671], [1.35, 9.315, 8.4], [1.85, 1.674, 11.689], [9.735, 10.487, 10.234], [0.303, 5.465, 11.111], [2.081, 4.222, 7.9], [1.308, 1.248, 7.675], [0.946, 4.78, 6.892], [2.177, 1.953, 5.291], [0.855, 2.942, 11.607], [8.712, 1.345, 7.998], [6.712, 9.297, 10.896], [7.343, 9.203, 6.938], [6.665, 4.953, 6.398], [5.824, 1.92, 12.426], [1.139, 9.95, 5.811], [5.885, 9.616, 12.226], [3.262, 5.933, 9.814], [8.544, 0.18, 9.122], [5.803, 9.532, 7.33], [6.145, 2.661, 7.869], [0.892, 7.412, 6.55], [7.179, 6.339, 8.557], [7.572, 3.847, 12.817], [1.192, 3.71, 9.164], [0.446, 0.04, 13.947], [2.012, 0.276, 8.786], [4.918, 3.121, 5.553], [2.787, 4.718, 10.833], [10.025, 1.533, 5.709], [1.906, 0.812, 10.315], [9.632, 9.339, 11.393], [5.686, 4.749, 9.416], [3.613, 2.255, 6.064], [4.58, 6.668, 10.234], [8.14, 8.823, 11.621], [3.041, 10.242, 22.73], [10.047, 8.571, 23.86], [1.308, 6.134, 22.252], [1.165, 6.918, 20.309], [10.061, 3.198, 21.625], [1.1, 6.568, 18.26], [10.056, 5.144, 22.757], [7.395, 9.597, 16.895], [6.571, 8.557, 20.161], [8.298, 7.326, 23.988], [10.119, 3.746, 15.54], [8.331, 1.718, 21.45], [6.545, 2.178, 23.434], [10.164, 2.164, 19.635], [1.17, 9.604, 20.176], [6.594, 5.063, 18.509], [6.657, 2.434, 19.68], [8.287, 9.727, 20.39], [4.788, 0.843, 23.267], [8.289, 0.842, 23.279], [6.544, 8.579, 23.854], [4.932, 9.622, 20.474], [4.779, 4.284, 21.064], [9.784, 7.784, 18.49], [6.38, 8.41, 15.446], [4.8, 9.765, 24.57], [1.302, 4.218, 21.202], [10.048, 2.174, 23.45], [1.558, 0.991, 19.435], [6.395, 6.345, 15.665], [4.809, 1.184, 19.365], [4.808, 6.137, 22.25], [4.835, 6.971, 20.319], [3.046, 2.178, 23.432], [8.233, 6.985, 20.387], [3.036, 7.672, 22.053], [8.284, 6.268, 18.386], [4.833, 1.733, 21.427], [1.005, 0.956, 17.527], [3.03, 7.435, 18.56], [3.035, 3.223, 21.638], [6.558, 5.151, 22.747], [8.193, 6.304, 16.431], [1.287, 0.84, 23.277], [6.538, 7.671, 22.048], [4.797, 7.324, 23.991], [4.699, 6.01, 16.554], [1.293, 9.76, 24.579], [6.895, 7.973, 18.259], [8.321, 1.171, 19.33], [8.287, 9.764, 24.579], [6.486, 10.647, 18.516], [3.057, 5.148, 22.749], [1.298, 7.32, 23.997], [8.329, 4.242, 21.182], [8.312, 6.135, 22.25], [3.017, 2.393, 19.7], [8.416, 2.443, 17.561], [1.072, 7.929, 16.793], [6.546, 10.244, 22.718], [6.615, 3.308, 17.589], [3.244, 10.388, 18.921], [10.591, 9.688, 16.6], [9.936, 8.551, 20.27], [6.571, 3.259, 21.632], [3.044, 8.574, 23.859], [9.968, 5.189, 18.419], [2.092, 4.878, 17.804], [1.321, 1.673, 21.482], [10.05, 7.668, 22.052], [10.041, 10.238, 22.733], [3.183, 8.582, 20.138], [5.035, 4.307, 12.242], [3.413, 8.732, 12.085], [7.132, 0.608, 15.556], [9.079, 10.312, 17.943], [10.71, 3.327, 17.497], [4.22, 5.527, 18.582], [4.847, 2.447, 17.741], [10.21, 6.422, 14.573], [3.703, 3.488, 15.287], [3.646, 8.936, 16.299], [6.713, 3.956, 15.737], [10.064, 0.876, 14.975], [1.33, 9.577, 14.855], [7.512, 9.824, 13.829], [8.448, 2.562, 14.972], [8.96, 9.028, 15.65]]}, "notes_on_the_results": {"known_limit": "Where our DFT code holds a lanthanide's 4f shell in the core, it uses pslibrary's PAW files with an added f projector. That projector was set by agreement with VASP, so a repeat in VASP isn't wholly independent. "}, "run_times": ["melt and quench of 2 cells with the learned potential PET-MAD, 64 runs (160 atoms): 2,003 to 4,885 s each on 4 vCPUs (AMD EPYC, Intel Xeon).", "r²SCAN relaxation in our DFT code, 125 runs (160 atoms): 117 to 984 s each on 16 vCPUs (AMD EPYC, Intel Xeon).", "HSE06 single point in our DFT code, 4 runs (160 atoms): 508 to 634 s each on 16 vCPUs (AMD EPYC)."]}